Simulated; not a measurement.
{"formula": "CdMnCl6", "space_group": "R-3m", "property": "effective masses", "method": {"name": "r²SCAN+U+rVV10 without spin–orbit coupling or phonons, as the bare bands' conductivity masses, averaged over each edge's carriers at 300 K", "program": "The DFT code and BoltzTraP2 26.3.1"}, "notes": ["A carrier's mass is the harmonic mean over directions.", "The distance to the next band is the least at one k-point, among the states within 0.1 eV of the edge.", "The masses are averaged over magnetic domains.", "The moments are held in their order, which a real crystal may have lost at 300 K. Another order, even of nearly the same energy, can halve or double a heavy mass.", "These masses can depend strongly on the U, and with the same U two codes differed by a quarter in one of our tests. Real carriers in such a crystal may hop as small polarons, which are left out.", "The remaining notes are on the crystal's structure and ground state.", "In our tests on five chlorides and bromides, the gap in r²SCAN with a U was up to 1.5 eV too narrow.", "r²SCAN+U+rVV10 can choose the wrong magnetic order, or give one to a crystal that really has none."], "caution": "Some of these results are doubtful; see the notes after them.", "values": {"electron_mass_mₑ": 6.9, "electron_masses_by_direction_mₑ": {"in the ab plane": 5.1, "along c": 27}, "electron_density_of_states_mass_mₑ": 7.9, "effective_density_of_conduction_states_at_300_K_per_cm3": 5.6e+20, "distance_to_the_next_conduction_band_of_its_spin_eV": 0.01, "hole_mass_mₑ": 3.6, "hole_masses_by_direction_mₑ": {"in the ab plane": 4.2, "along c": 2.7}, "hole_density_of_states_mass_mₑ": 7.3, "effective_density_of_valence_states_at_300_K_per_cm3": 4.9e+20, "distance_to_the_next_valence_band_of_its_spin_eV": 0.0}, "structure": {"cell": {"a": 12.267, "c": 6.386}, "sites": [["Cd", "3a", 0, 0, 0], ["Mn", "3b", 0, 0, 0.5], ["Cl", "18h", 0.0878, 0.9122, 0.2889]], "relaxed_in": "r²SCAN+U+rVV10 (U = 1.7 eV on Mn)", "starting_structure": "a calculated one from the Alexandria database"}, "ground_state": {"method": "r²SCAN+U+rVV10", "program": "dft", "energy_above_hull_meV_per_atom": 130, "magnetic_order": "antiferromagnetic"}, "notes_on_the_results": {"notes": ["The gap of these bands, 1.28 eV, is well under HSE06's, 2.18, but HSE06 can overstate the gaps of such compounds, so either may be the nearer.", "The magnetic cell is twice as large as the crystal's primitive cell. That folds the bands, so the next band can be the same one, brought from another wavevector.", "The remaining notes are on the crystal's structure and ground state.", "Another structure of this formula, one built by analogy with a form of FeHfCl₆, in space group P-31c, lies 94 meV per atom below the crystal."], "on_the_method": {"known_error": "We have no test on magnets or on bands as narrow as its electrons' and holes', whose masses depend strongly on the functional and the U, and whose real carriers often hop as small polarons."}}, "run_times": {"this_property": ["r²SCAN+U+rVV10 single point with band energies, 5 runs (16 atoms, 108 k-points, spin-polarised): from 31 s (bands at 32 k-points) to 99 s (bands at 320 k-points) on 16 vCPUs (Intel Xeon), summing to 6.0 min.", "BoltzTraP2, band interpolation and Boltzmann transport (16 atoms, 16 bands, 486 irreducible k-points): 8 s on 4 vCPUs (AMD EPYC).", "Together these used 97 vCPU-minutes."]}}